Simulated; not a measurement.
{"formula": "RbMn4(PO4)3", "space_group": "Pnnm", "property": "refractive index and optical absorption", "method": {"name": "r²SCAN+U by independent particles, moved to HSE06's gap, without excitons, local fields, phonons or spin–orbit coupling", "program": "dft", "known_error": "We have no test on magnets, and in our tests on 54 other crystals with direct gaps over 1.2 eV, it missed the refractive index measured below the gap by 3% on average."}, "notes": ["In a magnet one shift for all transitions is crude, and those within an ion's own shell, which colour many such crystals, are missing.", "The onsets share the error of HSE06's gap. We have no test on such salts of divalent manganese, and in our tests on ten ionic halides without moments, to which it gave 4 to 6 eV, HSE06 was 1.1 to 2.6 eV narrower than the measured band gap.", "The remaining notes are on the crystal's structure and ground state.", "In our tests on oxides of divalent Mn or Ni, the gap in r²SCAN with a U was mostly too narrow, by up to 1.8 eV.", "r²SCAN+U can choose the wrong magnetic order, or give one to a crystal that really has none."], "values": {"refractive_index_at_long_wavelengths": 1.65, "electronic_permittivity": 2.73, "refractive_index_at_589_nm": 1.67, "refractive_index_at_589_nm_by_polarisation": {"along a": 1.67, "along b": 1.66, "along c": 1.67}, "birefringence_at_long_wavelengths": 0.012, "birefringence_at_589_nm": 0.013, "abbe_number": 61, "onset_of_direct_absorption_at_1_per_μm_eV": 5.76, "onset_above_band_gap_eV": 1.05, "onset_of_direct_absorption_at_10_per_μm_eV": 7.3, "direct_absorption_at_589_nm_per_μm": 0, "efficiency_of_an_ideal_solar_cell_0.5_μm_thick_by_direct_absorption_percent": 0.0}, "structure": {"cell": {"a": 9.894, "b": 16.809, "c": 6.453}, "sites": [["Rb", "4g", 0.2036, 0.0329, 0], ["Mn", "4g", 0.0436, 0.5952, 0], ["Mn", "4g", 0.4774, 0.6405, 0], ["Mn", "8h", 0.2512, 0.2965, 0.2524], ["P", "4g", 0.0423, 0.2184, 0], ["P", "4g", 0.2869, 0.4624, 0], ["P", "4g", 0.4576, 0.1684, 0], ["O", "4g", 0.1134, 0.7737, 0], ["O", "4g", 0.1048, 0.3045, 0], ["O", "4g", 0.1328, 0.4768, 0], ["O", "4g", 0.3542, 0.5437, 0], ["O", "4g", 0.3869, 0.2532, 0], ["O", "4g", 0.387, 0.8163, 0], ["O", "8h", 0.0853, 0.6244, 0.3053], ["O", "8h", 0.0945, 0.1788, 0.1977], ["O", "8h", 0.1684, 0.912, 0.3103]], "relaxed_in": "r²SCAN+U (U = 1.7 eV on Mn)", "starting_structure": "a measured one from the Crystallography Open Database"}, "ground_state": {"method": "r²SCAN+U", "program": "dft", "energy_above_hull_meV_per_atom": 0, "magnetic_order": "antiferromagnetic"}, "notes_on_the_results": {"notes": ["Every transition is moved up by 1.05 eV, which makes the least direct gap 4.85 eV, as in HSE06. The band gap in HSE06 is 4.71 eV, and without phonons nothing is absorbed between the two.", "The transition across r²SCAN+U's least direct gap, at Γ, is forbidden or nearly so: its Kane energy 2|p|²/m is under 0.01 eV. The first transition at that point whose mean Kane energy is 1 eV or more lies 2.48 eV higher.", "Direct absorption that is under 1 per μm, but can still matter in a thick piece, begins at the least direct gap of 4.85 eV.", "Some polarisation reaches 1 per μm at 5.54 eV, and at 5.84 eV all of them do, a spread of 0.30 eV. By axis, it is first reached at 5.76 eV along a, 5.84 eV along b and 5.54 eV along c. In between, the strongest absorption falls back to 1.3 per μm, at 5.78 eV."]}, "run_times": {"this_property": ["HSE06 single point with band energies (80 atoms, 4 k-points, bands at 1 k-point, spin-polarised): 78 s on 32 vCPUs (Intel Xeon).", "r²SCAN+U single point with independent-particle optics (80 atoms, 40 k-points, 20-point k-mesh for the optics, 623 bands, k·p interpolation between the k-points, spin-polarised): 4.9 min on 16 vCPUs (AMD EPYC).", "r²SCAN+U single point with independent-particle optics (80 atoms, 40 k-points, 1 k-point for the optics, 214 empty bands, spin-polarised): 16 min on 16 vCPUs (Intel Xeon).", "Together these used 6.3 vCPU-hours."]}}